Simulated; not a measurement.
{"formula": "Mg6ZnCoO8", "space_group": "P4/mmm", "property": "electric field gradients and quadrupole couplings", "method": {"name": "r²SCAN+U (U = 2.3 eV on Co)", "program": "dft", "known_error": "In our tests on 74 crystals, none a known magnet or with a U, 83 quadrupole couplings lay typically 10% from the measured ones, but small ones can be far off, and in four salts with nearly degenerate d orbitals Fe's Mössbauer splittings were mostly 1.6 to 3 times too large."}, "notes": ["The gradients are for atoms at rest. Vzz is the tensor's principal value of largest size. A coupling is the size of eQVzz/h, for the isotope's tabulated quadrupole moment Q (Stone, IAEA, INDC(NDS)-0833, 2021). A site's number counts its element's sites in the structure's order.", "The gradients are those of the magnetic state, whose order, uneven filling of the orbitals or slight distortion can give a site a gradient or an asymmetry that the structure's symmetry forbids. Where it makes a site's atoms differ, the largest is given. An NQR line leaves out the hyperfine field of that order, which would split it.", "The remaining notes are on the crystal's structure and ground state.", "In our tests on oxides, the gap in r²SCAN with a U missed measured ones by 0.5 eV on average, and was about as often too wide as too narrow.", "r²SCAN+U can choose the wrong magnetic order, or give one to a crystal that really has none."], "caution": "The crystal's structure or ground state is in some doubt; see the notes after the results.", "structure": {"cell": {"a": 4.223, "c": 8.436}, "sites": [["Mg", "1a", 0, 0, 0], ["Mg", "1c", 0.5, 0.5, 0], ["Mg", "4i", 0, 0.5, 0.2506], ["Zn", "1b", 0, 0, 0.5], ["Co", "1d", 0.5, 0.5, 0.5], ["O", "2e", 0, 0.5, 0.5], ["O", "2f", 0, 0.5, 0], ["O", "2g", 0, 0, 0.2477], ["O", "2h", 0.5, 0.5, 0.2476]], "relaxed_in": "r²SCAN+U (U = 2.3 eV on Co)", "starting_structure": "a calculated one from the Alexandria database"}, "values": {"sites": {"Mg1": {"Vzz_1e21_V_per_m2": -0.07, "asymmetry": 0.14, "isotope": "25Mg", "quadrupole_coupling_size_MHz": 0.335, "highest_NQR_line_MHz": 0.1}, "Mg2": {"Vzz_1e21_V_per_m2": -0.078, "asymmetry": 0.19, "isotope": "25Mg", "quadrupole_coupling_size_MHz": 0.376, "highest_NQR_line_MHz": 0.112}, "Mg3": {"Vzz_1e21_V_per_m2": 0.012, "asymmetry": 0.4, "isotope": "25Mg", "quadrupole_coupling_size_MHz": 0.056, "highest_NQR_line_MHz": 0.016}, "Zn": {"Vzz_1e21_V_per_m2": -0.158, "asymmetry": 0.42, "isotope": "67Zn", "quadrupole_coupling_size_MHz": 0.466, "highest_NQR_line_MHz": 0.135}, "Co": {"Vzz_1e21_V_per_m2": 10.7, "asymmetry": 0.16, "Vzz_axis": "at 54° to its shortest bond (to O)", "isotope": "59Co", "quadrupole_coupling_size_MHz": 109, "highest_NQR_line_MHz": 23.3}, "O1": {"Vzz_1e21_V_per_m2": -3.65, "asymmetry": 0.07, "isotope": "17O", "quadrupole_coupling_size_MHz": 2.26, "highest_NQR_line_MHz": 0.678}, "O2": {"Vzz_1e21_V_per_m2": -0.037, "asymmetry": 0.57, "isotope": "17O", "quadrupole_coupling_size_MHz": 0.023, "highest_NQR_line_MHz": 0.006}, "O3": {"Vzz_1e21_V_per_m2": 1.74, "asymmetry": 0.0, "isotope": "17O", "quadrupole_coupling_size_MHz": 1.08, "highest_NQR_line_MHz": 0.323}, "O4": {"Vzz_1e21_V_per_m2": 1.67, "asymmetry": 0.3, "isotope": "17O", "quadrupole_coupling_size_MHz": 1.03, "highest_NQR_line_MHz": 0.305}}}, "ground_state": {"method": "r²SCAN+U", "program": "dft", "energy_above_hull_meV_per_atom": 14, "magnetic_order": "antiferromagnetic"}, "notes_on_the_results": {"notes": ["By Löwdin's projections, Co's d orbitals hold 7.29 electrons, and dxy + dx²−y² − (dxz + dyz)/2 − dz² is +0.41, with z along the axis of Vzz. These counts move charge from anions to cations, so they compare only between sites with like neighbours, and to about 0.03 electron. A positive imbalance makes Vzz more positive, but uneven p orbitals, which aren't counted, often outweigh it.", "The remaining notes are on the crystal's structure and ground state.", "The electrons with a U may settle in several states, and this is the lowest that a search found in this cell."]}, "run_times": {"this_property": ["r²SCAN+U single point with electric field gradients (32 atoms, 140 k-points, spin-polarised): 1.8 min on 16 vCPUs (Intel Xeon).", "r²SCAN+U single point (32 atoms, 140 k-points, spin-polarised): 57 s on 16 vCPUs (AMD EPYC).", "Together these used 44 vCPU-minutes."]}}